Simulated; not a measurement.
{"formula": "YNiPb", "space_group": "Pnma", "property": "surface energy and work function", "of": {"face": "(1 0 0)", "termination": "Y, with NiPb at 1.34 Å beneath it as cut"}, "method": {"name": "r²SCAN on a slab", "program": "dft", "known_error": "In our r²SCAN tests, work functions were 0.2 eV too low on average and up to 0.7 (37 faces of 16 crystals), and five elements' mean surface energies within 21% of measurement; compounds' are untested."}, "notes": ["The slab has no spin, so any moment that Ni would take up at the face is left out.", "The surface stress is rough: in our test on one face of a metal, it went from 0.8 to 1.9 N/m with the mesh and the thickness.", "The cut parts a slightly buckled plane of atoms, and a face that ends in the whole plane can have very different values.", "The cut breaks 17.1 Y–Ni (3.31 to 3.32 Å), 17.1 Y–Pb (3.15 to 3.23 Å), 5.7 Ni–Pb (2.86 Å) and 5.7 Y–Y (3.67 Å) bonds per nm², for the two new faces together.", "The slab is bare and stoichiometric. A learned potential (PET-OMat) chose its cut and starting positions, from which r²SCAN relaxed it. A reconstruction may have been missed, and no other thickness was tried.", "The values leave out spin–orbit coupling."], "caution": "The crystal's structure or ground state is in some doubt; see the notes after the results.", "structure": {"cell": {"a": 7.201, "b": 4.528, "c": 7.762}, "sites": [["Y", "4c", 0.0123, 0.25, 0.2052], ["Ni", "4c", 0.2966, 0.25, 0.9172], ["Pb", "4c", 0.1934, 0.25, 0.588]], "relaxed_in": "r²SCAN", "starting_structure": "a calculated one from the Open Quantum Materials Database", "slab": {"atoms": 24, "thickness_A": 14.4, "surface_cell": {"a": 4.53, "b": 7.76, "gamma": 90.0}}}, "values": {"surface_energy_J_per_m2": 1.24, "work_function_eV": 2.69, "tensile_surface_stress_averaged_over_directions_N_per_m": 1.0, "outer_atoms_move_out_from_slab_middle_A": {"Y": -0.3}}, "ground_state": {"method": "r²SCAN", "program": "dft", "energy_above_hull_meV_per_atom": 0, "magnetic_order": "none"}, "notes_on_the_results": {"notes": ["The remaining notes are on the crystal's structure and ground state.", "Learned potentials relaxed some other structures of this formula and put them higher, and DFT didn't calculate them, so one may still be lower."]}, "run_times": {"this_property": ["The learned potential PET-OMat, first guess at the structure, which DFT may not use (12 atoms): 9 s on 4 vCPUs (AMD EPYC).", "The learned potential PET-OMat, screening and relaxations of candidate slabs, 3 runs (at most 112 atoms): from 52 s (1 face) to 5.0 min (13 faces) on 16 vCPUs (AMD EPYC), summing to 6.8 min.", "r²SCAN relaxation in a fixed cell, 3 runs (24 atoms, cell with vacuum): from 30 s (32 k-points, 5 steps) to 45 s (40 k-points, 6 steps) on 16 vCPUs, summing to 1.8 min.", "r²SCAN single point, 6 runs: from 16 s (12 atoms, 756 k-points) to 50 s (24 atoms, 96 k-points, cell with vacuum) on 16 vCPUs (AMD EPYC), summing to 2.7 min.", "Together these used 3.0 vCPU-hours.", "These runs were for 3 cuts of its faces together."]}}